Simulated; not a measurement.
{"formula": "ScGeTe3", "space_group": "P2_1/m", "property": "Bader charges", "method": {"name": "r²SCAN+rVV10, with Bader's analysis of the density", "program": "our DFT code", "known_error": "In our tests on over 100 crystals, our DFT code's and VASP's mean charges of an element differed by 0.01 e in the median, and by about 0.3 e at most, in perchlorates, where our DFT code's match a calculation with all the electrons."}, "notes": ["Sites are numbered by element in the order of the structure's list, and are given only where an element's atoms differ by 0.05 e or more.", "A Bader charge is not an oxidation state: in a salt it's usually smaller, and in an alloy it also counts how the atoms share the space.", "Our own script averages the atoms' charges, and gives any maximum of the density on a bond between two like atoms of a non-metal or metalloid to those atoms.", "Electrons between the atoms, as in an electride, count as an atom's unless the density has a maximum there.", "The values leave out spin–orbit coupling."], "values": {"mean_charges_e": {"Sc": 1.65, "Ge": 0.46, "Te": -0.7}, "charges_of_unlike_sites_e": {"Te1": -0.72, "Te2": -0.45, "Te3": -0.94}, "mean_basin_volumes_Å3": {"Sc": 11.8, "Ge": 19.6, "Te": 39.0}}, "structure": {"cell": {"a": 7.314, "b": 3.952, "c": 10.271, "beta": 92.07}, "sites": [["Sc", "2e", 0.0723, 0.25, 0.3333], ["Ge", "2e", 0.4134, 0.25, 0.7159], ["Te", "2e", 0.0941, 0.25, 0.8391], ["Te", "2e", 0.392, 0.25, 0.1613], ["Te", "2e", 0.7524, 0.25, 0.4933]], "relaxed_in": "r²SCAN+rVV10", "starting_structure": "a calculated one from the Alexandria database"}, "ground_state": {"method": "r²SCAN+rVV10", "program": "our DFT code", "energy_above_hull_meV_per_atom": 72, "magnetic_order": "none"}, "run_times": {"this_property": ["Our DFT code, r²SCAN+rVV10 single point with Bader charges (10 atoms, 320 k-points): 20 s on 16 vCPUs (AMD EPYC)."]}}